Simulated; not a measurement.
{"property": "charge levels of a point defect", "host": "tetragonal SrTiO₃", "formula": "SrTiO3", "space_group": "I4/mcm", "defect": "an interstitial H", "symbol": "H_i", "method": "The defects' values and the gaps are calculated by DFT, and not measured. The main ones are the hybrid HSE06's, with r²SCAN's beside them where those were obtained. The program is the DFT code, a plane-wave PAW code, at 420 eV, with one mean-value k-point in each supercell. In every functional the cell is held at r²SCAN's lattice, and the host's sites and the distances between them are r²SCAN's. At each charge r²SCAN relaxed many starts in the small cell (sites, bonds made or broken, spins and random moves), and the best of those in the main cell. HSE06 then relaxed the best few at the charges that might be stable, with further starts where a carrier might settle on one atom. Charged cells have Kumagai and Oba's correction (Phys. Rev. B 89, 195205), by our own code, with the static permittivity. Band edges are the perfect crystal's in the same functional, a hybrid's from a coarse mesh plus r²SCAN's change to a fine one, and they aren't shifted to the measured gap. As a check of the size, r²SCAN's lowest structures were relaxed again in the large cell. There is no spin–orbit coupling, dispersion term or vibrational energy. Each run's spin is collinear and fixed. Open shells with no net spin were tried only on dangling bonds in a covalent crystal, or where some moments had turned over by themselves. Holes on separate anions were mostly tried only with parallel spins, so their net spin is undecided.", "known_error": "Against 60 measured levels of pairs, most of them in Si and none a deep one in an oxide, this method's HSE06 missed by 0.09 eV on average and by at most 0.42, so close levels or spins may be in the wrong order, and 14 of the 60 came out metastable or at or beyond a band's edge. Against 18 measured binding energies HSE06 missed by 0.21 eV on average and by at most 0.74, nearly always binding too strongly. Other functionals' values weren't checked against measurements. Levels in wide-gap oxides and nitrides are probably less sure, since they move with the share of exact exchange. The large cell moved about 95% of r²SCAN's levels and bindings by 0.09 eV or less, though it tends to move a layered host's further. Searching 61 defects again, with three times the random moves, found a lower state in HSE06 for 5 of them, by 0.2 to 0.5 eV, and at 7 of 183 stable charges.", "definitions": "Each charge has the lowest sites, shape and spin that were found for it, so a level may join states on unlike sites. Levels are thermodynamic. Stable charges, structures and unlabelled values are HSE06's. A level at or just beyond an edge is of a localised state, and may lie inside the real gap, above all where HSE06's is too narrow. Another functional's values are for the same charges, from its own valence band, and may lie outside its own gap. They're left out where no such state was obtained in it, or its lowest isn't counted. A state isn't counted if a carrier has over 30% of its weight spread on the far half of the atoms, so shallow, hydrogen-like levels are missing, and such a donor or acceptor shows as charged across the gap. Nor is one in which the host breaks down at an extreme charge, by joining its anions with more holes than the parts bring or by further atoms leaving their sites, though most that have a milder charge's shape do count, as do most pairs with v_O at +2. Such states weren't searched in full. A state's energy is its cell's less the perfect cell's, with its electrons exchanged at the valence band's top and no reservoir for its atoms. Its nearest atoms are in Å from its middle. An atom's moment is the spin in its share of the cell, which can be a neighbour's dangling bond's. A small v is a vacancy.", "notes_with_values_in_HSE06_unless_they_name_another_method": ["Some of these results are doubtful; see the notes after them."], "band_gap_eV": {"HSE06": 3.39, "r2SCAN": 2.31}, "stable_charges_in_HSE06": [1], "charge_transition_levels": [], "states": [{"method": "HSE06", "charge": 1, "stable_for_fermi_levels_eV": [0.0, 3.39], "net_spin_μB": 0, "structure": "One H lies between the sites, with 1 O at 0.96 Å.", "energy_eV": {"HSE06": -18.189}, "of_which_Kumagai_Oba_correction_eV": 0.034, "nearest_atoms": ["H 0.00 0.00 0.00", "O 0.66 -0.70 -0.02", "O 0.38 1.96 -0.02", "O -2.02 -0.43 -0.01", "Ti 2.10 0.84 0.07", "Ti -0.90 -2.14 0.07", "Sr -0.88 0.80 -2.08", "Sr -0.86 0.78 2.14", "O 1.94 0.81 1.94", "O 1.96 0.80 -1.97", "O -0.84 -1.98 1.94", "O -0.86 -1.99 -1.97", "O -2.34 2.29 0.00", "Sr 1.96 -2.02 -1.93", "O 3.39 -0.48 0.00", "Sr 1.94 -2.02 2.01", "O 0.45 -3.42 -0.01", "Ti -0.82 3.43 0.07", "Ti -3.53 0.72 0.07"]}, {"method": "HSE06", "charge": 0, "stable_for_fermi_levels_eV": null, "net_spin_μB": 1, "structure": "One H lies between the sites, with 1 O at 0.97 Å. Its largest moments, in μB, are 0.61 on Ti.", "energy_eV": {"HSE06": -14.52}, "of_which_Kumagai_Oba_correction_eV": 0}, {"method": "HSE06", "charge": -1, "stable_for_fermi_levels_eV": null, "net_spin_μB": 0, "structure": "One H lies between the sites, with 1 Ti at 1.65 Å and 2 O at 1.99 Å.", "energy_eV": {"HSE06": -10.404}, "of_which_Kumagai_Oba_correction_eV": -0.009}], "search": {"charges_tried": [-1, 0, 1], "r2SCAN_relaxations_in_the_small_cell": 172, "r2SCAN_relaxations_in_the_main_cell": 13, "HSE06_relaxations": 9}, "host_crystal": {"lattice": "relaxed in r²SCAN", "primitive_cell_Å": ["-5.5180 0.0000 0.0000", "0.0000 -5.5180 0.0000", "2.7590 2.7590 3.9136"], "atoms_Å": ["Sr 0.0000 -2.7590 1.9568", "Sr -2.7590 0.0000 1.9568", "Ti 0.0000 0.0000 0.0000", "Ti -2.7590 -2.7590 0.0000", "O 0.0001 -0.0001 1.9568", "O -2.7591 -2.7589 1.9568", "O -1.4723 1.2867 3.9136", "O -1.2866 -4.0456 0.0000", "O -4.0456 -4.2313 0.0000", "O -1.4724 -1.2866 0.0000"], "static_permittivity_in_r2SCAN_xx_yy_zz": ["taken as 300, since a polar vibration is very soft", "taken as 300, since a polar vibration is very soft", "taken as 300, since a polar vibration is very soft"], "supercells": {"small": {"atoms": 70, "nearest_image_Å": 9.6}, "main": {"atoms": 130, "nearest_image_Å": 12.3, "matrix": [[-2, 1, 0], [-1, -1, 1], [2, 1, 3]], "k_point": [0.23, -0.23, -0.292]}, "large": {"atoms": 270, "nearest_image_Å": 16.6}}}, "notes_on_the_results": {"notes_with_values_in_HSE06_unless_they_name_another_method": ["This host has a very soft polar vibration, so its defects' energies depend more than most on the cell and the lattice.", "In HSE06 the host traps a hole by itself, 0.29 eV from the band's edge, so a further one that a defect holds no more than 0.05 eV deeper isn't counted."]}, "run_times": ["search of many r²SCAN relaxations, four at a time, in the small cell, 3 runs (71 atoms): 190 to 1,063 s each on 16 vCPUs (AMD EPYC).", "r²SCAN relaxation, in the main cell, 14 runs: 41 to 258 s each on 8 vCPUs (AMD EPYC).", "HSE06 band edges, in the primitive cell (10 atoms): 23 s on 32 vCPUs (AMD EPYC).", "r²SCAN band edges, in the primitive cell, 2 runs (10 atoms): 7 to 30 s each on 32 vCPUs (AMD EPYC).", "HSE06 relaxation, in the main cell, 10 runs: 7 to 27 s each on one H100.", "r²SCAN relaxation, in the large cell, 2 runs: 4 to 8 s each on one H100."]}